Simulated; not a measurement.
{"formula": "C10H16ClNO4", "space_group": "P2_1/m", "property": "electric field gradients and quadrupole couplings", "method": {"name": "r²SCAN+rVV10", "program": "dft", "known_error": "In our tests on 74 crystals, 83 quadrupole couplings of various elements lay typically 10% from the measured ones, and within 25% four times in five, though small ones can be far off."}, "notes": ["The gradients are for atoms at rest. Vzz is the tensor's principal value of largest size. A coupling is the size of eQVzz/h, for the isotope's tabulated quadrupole moment Q (Stone, IAEA, INDC(NDS)-0833, 2021). A site's number counts its element's sites in the structure's order.", "Our tests had no ²H, and no ¹⁴N in a molecule. Where water or a CH₃, NH₃ or NH₄ group turns, a measured coupling is an average, and can be far smaller.", "The remaining notes are on the crystal's structure and ground state.", "In a crystal of molecules, the gap in r²SCAN+rVV10 was typically 35 to 45% narrower than by G₀W₀ in our tests."], "structure": {"cell": {"a": 4.697, "b": 7.767, "c": 15.53, "beta": 97.54}, "sites": [["C", "2e", 0.0254, 0.25, 0.4696], ["C", "2e", 0.1612, 0.25, 0.3858], ["C", "2e", 0.1273, 0.25, 0.6357], ["C", "2e", 0.2517, 0.25, 0.5493], ["C", "2e", 0.3637, 0.25, 0.7107], ["C", "2e", 0.833, 0.25, 0.8396], ["C", "4f", 0.2818, 0.594, 0.1912], ["C", "4f", 0.5172, 0.5956, 0.2556], ["H", "2e", 0.0095, 0.25, 0.9689], ["H", "2e", 1.0021, 0.25, 0.3279], ["H", "4f", -0.0094, 0.1366, 0.6389], ["H", "4f", 0.1143, 0.6373, 0.5283], ["H", "4f", 0.2011, 0.1408, 0.9071], ["H", "4f", 0.1907, 0.0264, 0.1655], ["H", "4f", 0.2974, 0.1366, 0.3825], ["H", "4f", 0.392, 0.1374, 0.5471], ["H", "4f", 0.3901, 0.5259, 0.7204], ["O", "2e", 0.3577, 0.25, 0.0815], ["O", "2e", 0.7885, 0.25, 0.1792], ["O", "4f", 0.2363, 0.5987, 0.9544], ["N", "2e", 0.0779, 0.25, 0.9086], ["Cl", "2e", 0.6666, 0.25, 0.0892]], "relaxed_in": "r²SCAN+rVV10", "starting_structure": "a measured one from the Crystallography Open Database"}, "values": {"sites": {"C1": {"Vzz_1e21_V_per_m2": -0.34, "asymmetry": 0.47}, "C2": {"Vzz_1e21_V_per_m2": 0.52, "asymmetry": 0.57}, "C3": {"Vzz_1e21_V_per_m2": -0.69, "asymmetry": 0.54}, "C4": {"Vzz_1e21_V_per_m2": 0.44, "asymmetry": 0.72}, "C5": {"Vzz_1e21_V_per_m2": 3.19, "asymmetry": 0.19}, "C6": {"Vzz_1e21_V_per_m2": -3.24, "asymmetry": 0.76}, "C7": {"Vzz_1e21_V_per_m2": 3.04, "asymmetry": 0.23}, "C8": {"Vzz_1e21_V_per_m2": 2.82, "asymmetry": 0.07}, "H1": {"Vzz_1e21_V_per_m2": 2.96, "asymmetry": 0.04, "isotope": "2H", "quadrupole_coupling_size_MHz": 0.205, "highest_NQR_line_MHz": 0.155}, "H2": {"Vzz_1e21_V_per_m2": 2.79, "asymmetry": 0.02, "isotope": "2H", "quadrupole_coupling_size_MHz": 0.193, "highest_NQR_line_MHz": 0.145}, "H3": {"Vzz_1e21_V_per_m2": 2.73, "asymmetry": 0.02, "isotope": "2H", "quadrupole_coupling_size_MHz": 0.188, "highest_NQR_line_MHz": 0.142}, "H4": {"Vzz_1e21_V_per_m2": 2.73, "asymmetry": 0.02, "isotope": "2H", "quadrupole_coupling_size_MHz": 0.189, "highest_NQR_line_MHz": 0.142}, "H5": {"Vzz_1e21_V_per_m2": 2.95, "asymmetry": 0.05, "isotope": "2H", "quadrupole_coupling_size_MHz": 0.204, "highest_NQR_line_MHz": 0.156}, "H6": {"Vzz_1e21_V_per_m2": 2.78, "asymmetry": 0.08, "isotope": "2H", "quadrupole_coupling_size_MHz": 0.192, "highest_NQR_line_MHz": 0.148}, "H7": {"Vzz_1e21_V_per_m2": 2.8, "asymmetry": 0.03, "isotope": "2H", "quadrupole_coupling_size_MHz": 0.193, "highest_NQR_line_MHz": 0.146}, "H8": {"Vzz_1e21_V_per_m2": 2.7, "asymmetry": 0.03, "isotope": "2H", "quadrupole_coupling_size_MHz": 0.187, "highest_NQR_line_MHz": 0.141}, "H9": {"Vzz_1e21_V_per_m2": 2.87, "asymmetry": 0.07, "isotope": "2H", "quadrupole_coupling_size_MHz": 0.198, "highest_NQR_line_MHz": 0.152}, "O1": {"Vzz_1e21_V_per_m2": 19.3, "asymmetry": 0.01, "isotope": "17O", "quadrupole_coupling_size_MHz": 11.9, "highest_NQR_line_MHz": 3.58}, "O2": {"Vzz_1e21_V_per_m2": 19.3, "asymmetry": 0.03, "isotope": "17O", "quadrupole_coupling_size_MHz": 12.0, "highest_NQR_line_MHz": 3.59}, "O3": {"Vzz_1e21_V_per_m2": 19.7, "asymmetry": 0.1, "isotope": "17O", "quadrupole_coupling_size_MHz": 12.2, "highest_NQR_line_MHz": 3.65}, "N": {"Vzz_1e21_V_per_m2": 2.01, "asymmetry": 0.18, "isotope": "14N", "quadrupole_coupling_size_MHz": 0.993, "highest_NQR_line_MHz": 0.79}, "Cl": {"Vzz_1e21_V_per_m2": -0.79, "asymmetry": 0.12, "Vzz_axis": "at 30° to its shortest bond (to O)", "isotope": "35Cl", "quadrupole_coupling_size_MHz": 1.55, "highest_NQR_line_MHz": 0.778}}}, "ground_state": {"method": "r²SCAN+rVV10", "program": "dft", "energy_above_hull_meV_per_atom": 406, "magnetic_order": "none"}, "notes_on_the_results": {"notes": ["By Löwdin's projections, Cl's p orbital along the axis of Vzz holds 1.00 electrons, and the two across it 1.01 each on average. These counts move charge from anions to cations, so they compare only between sites with like neighbours, and to about 0.03 electron. In our tests an imbalance of under 0.2 electron followed the gradient poorly.", "The remaining notes are on the crystal's structure and ground state.", "Its volume ends 6% smaller than in the measured structure from which it began. The calculation leaves out thermal and zero-point expansion."]}, "run_times": {"this_property": ["r²SCAN+rVV10 single point with electric field gradients (64 atoms, 72 k-points): 34 s on 16 vCPUs (Intel Xeon).", "r²SCAN+rVV10 single point (64 atoms, 72 k-points): 38 s on 16 vCPUs (Intel Xeon).", "Together these used 19 vCPU-minutes."]}}